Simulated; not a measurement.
{"formula": "Sr2MgCu4Sn3", "space_group": "P-4m2", "property": "electric field gradients and quadrupole couplings", "method": {"name": "r²SCAN", "program": "dft", "known_error": "In our tests on 74 crystals, 83 quadrupole couplings of various elements lay typically 10% from the measured ones, and within 25% four times in five, though small ones can be far off."}, "notes": ["Spin–orbit coupling is left out, which can move the gradients at and beside Sn. In our tests it moved some heavy elements' by next to nothing, and Bi's in Bi₂Se₃ by over half."], "caution": "Some of these results are doubtful; see the notes after them.", "values": {"sites": null}, "structure": {"cell": {"a": 4.512, "c": 10.721}, "sites": [["Sr", "2g", 0, 0.5, 0.2624], ["Mg", "1a", 0, 0, 0], ["Cu", "1c", 0.5, 0.5, 0.5], ["Cu", "1d", 0, 0, 0.5], ["Cu", "2g", 0, 0.5, 0.8678], ["Sn", "1b", 0.5, 0.5, 0], ["Sn", "2g", 0, 0.5, 0.6263]], "relaxed_in": "r²SCAN", "starting_structure": "a calculated one from the Alexandria database"}, "ground_state": {"method": "r²SCAN", "program": "dft", "energy_above_hull_meV_per_atom": 56, "magnetic_order": "none"}, "notes_on_the_results": {"notes": ["The gradients are for atoms at rest. Vzz is the tensor's principal value of largest size, in 10²¹ V/m², and η its asymmetry. C_Q is the size of eQVzz/h, for ⁶³Cu, which has spin 3/2 and Q = −220 mb (Stone, IAEA, INDC(NDS)-0833, 2021). A site's number counts its element's sites in the structure's order. None is given as a value, since a gradient at Cu didn't settle.", "At Cu1, Vzz = −0.33 along c and η = 0, so ⁶³Cu has C_Q = 1.76 MHz and its NQR line at 0.882 MHz. A coarser mesh of k-points changes it by 23%.", "The gradient at Cu2 didn't settle, since its Vzz of about +0.13 changes by 0.06 on a coarser mesh of k-points.", "At Cu3, Vzz = +4.21 at right angles to c and η = 0.39, so ⁶³Cu has C_Q = 22.4 MHz and its NQR line at 11.5 MHz.", "By Löwdin's projections, Cu1's d orbitals hold 9.75 electrons, and dxy + dx²−y² − (dxz + dyz)/2 − dz² is +0.01, with z along the axis of Vzz; Cu3's d orbitals hold 9.78 electrons, and dxy + dx²−y² − (dxz + dyz)/2 − dz² is −0.02, with z along the axis of Vzz. These counts move charge from anions to cations, so they compare only between sites with like neighbours, and to about 0.03 electron. A positive imbalance makes Vzz more positive, but uneven p orbitals, which aren't counted, often outweigh it.", "Vzz at other sites: Sr +2.18, Mg +0.98, Sn1 −0.80, Sn2 +3.89.", "At another element's site that isn't called unsure, a coarser mesh of k-points may change the gradient by up to a quarter, or by 0.04 × 10²¹ V/m² where it is small."]}, "run_times": {"this_property": ["r²SCAN single point with electric field gradients (10 atoms, 1,800 k-points): 35 s on 16 vCPUs (AMD EPYC).", "r²SCAN single point with electric field gradients (10 atoms, 800 k-points): 70 s on 4 vCPUs (AMD EPYC).", "r²SCAN single point (10 atoms, 384 k-points): 46 s on 4 vCPUs (AMD EPYC).", "Together these used 17 vCPU-minutes."]}}